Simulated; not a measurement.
{"formula": "ZnS", "space_group": "P3m1", "property": "Bader charges", "method": {"name": "r²SCAN, with Bader's analysis of the density", "program": "our DFT code", "known_error": "In our tests on over 100 crystals, our DFT code's and VASP's mean charges of an element differed by 0.01 e in the median, and by about 0.3 e at most, in perchlorates, where our DFT code's match a calculation with all the electrons."}, "notes": ["A Bader charge is not an oxidation state: in a salt it's usually smaller, and in an alloy it also counts how the atoms share the space.", "Our own script averages the atoms' charges, and gives any maximum of the density on a bond between two like atoms of a non-metal or metalloid to those atoms.", "The remaining notes are on the crystal's structure and ground state.", "The gap in r²SCAN is typically 20 to 30% too narrow, by our tests."], "values": {"mean_charges_e": {"Zn": 0.97, "S": -0.97}, "mean_basin_volumes_Å3": {"Zn": 13.1, "S": 26.0}}, "structure": {"cell": {"a": 3.81, "c": 62.276}, "sites": [["Zn", "1a", 0, 0, 0], ["Zn", "1a", 0, 0, 0.1001], ["Zn", "1a", 0, 0, 0.25], ["Zn", "1a", 0, 0, 0.4], ["Zn", "1a", 0, 0, 0.55], ["Zn", "1a", 0, 0, 0.6999], ["Zn", "1a", 0, 0, 0.8], ["Zn", "1b", "1/3", "2/3", 0.05], ["Zn", "1b", "1/3", "2/3", 0.2], ["Zn", "1b", "1/3", "2/3", 0.35], ["Zn", "1b", "1/3", "2/3", 0.4501], ["Zn", "1b", "1/3", "2/3", 0.6], ["Zn", "1b", "1/3", "2/3", 0.75], ["Zn", "1b", "1/3", "2/3", 0.9], ["Zn", "1c", "2/3", "1/3", 0.1501], ["Zn", "1c", "2/3", "1/3", 0.3], ["Zn", "1c", "2/3", "1/3", 0.5], ["Zn", "1c", "2/3", "1/3", 0.65], ["Zn", "1c", "2/3", "1/3", 0.85], ["Zn", "1c", "2/3", "1/3", 0.95], ["S", "1a", 0, 0, 0.0375], ["S", "1a", 0, 0, 0.1376], ["S", "1a", 0, 0, 0.2875], ["S", "1a", 0, 0, 0.4375], ["S", "1a", 0, 0, 0.5875], ["S", "1a", 0, 0, 0.7374], ["S", "1a", 0, 0, 0.8375], ["S", "1b", "1/3", "2/3", 0.0876], ["S", "1b", "1/3", "2/3", 0.2375], ["S", "1b", "1/3", "2/3", 0.3874], ["S", "1b", "1/3", "2/3", 0.4875], ["S", "1b", "1/3", "2/3", 0.6375], ["S", "1b", "1/3", "2/3", 0.7875], ["S", "1b", "1/3", "2/3", 0.9375], ["S", "1c", "2/3", "1/3", 0.1875], ["S", "1c", "2/3", "1/3", 0.3375], ["S", "1c", "2/3", "1/3", 0.5375], ["S", "1c", "2/3", "1/3", 0.6874], ["S", "1c", "2/3", "1/3", 0.8874], ["S", "1c", "2/3", "1/3", 0.9875]], "relaxed_in": "r²SCAN", "starting_structure": "a calculated one from the Materials Project"}, "ground_state": {"method": "r²SCAN", "program": "our DFT code", "energy_above_hull_meV_per_atom": 0, "magnetic_order": "none"}, "run_times": {"this_property": ["Our DFT code, r²SCAN single point with Bader charges (40 atoms, 100 k-points): 38 s on 16 vCPUs (AMD EPYC)."]}}